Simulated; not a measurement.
{"formula": "C3H10Cl2N2", "space_group": "P2_1/c", "property": "relaxed structure and formation energy", "method": {"name": "r²SCAN+rVV10", "program": "dft", "known_error": "On molecular and organic crystals with hydrogen in our tests, none with a Hubbard U, it put 14 formation energies 0.1 eV per atom below their measured enthalpies, and made volumes 5% too small, on average. Its competing phases and elements may have used any of our builds. Put on one zero, their energies agreed within 0.13 meV per atom in nine of ten, but about one magnetic run in fifty ended in another state."}, "notes": ["The hull is built from a list of measured and predicted phases of these elements, in the same method. Most of those were relaxed by a learned potential and then loosely by DFT, which in a few left the potential's cell as it was.", "The formation energy leaves out zero-point energy, which matters with so much hydrogen, and in our tests those of compounds rich in N–H bonds lay 0.06 to 0.19 eV per atom below their measured enthalpies.", "The cohesive energy is relative to free atoms, and not to free molecules.", "An organic compound can lie far above the hull and still keep, since its bonds change only over high barriers.", "The groups are judged by their atoms' distances, and leave out bonds to metals.", "A label such as C1 counts that element's sites, in the structure's order.", "The formation energy is relative to graphite, H₂ molecules, N₂ molecules and Cl₂ molecules.", "Our list of phases has no other structure of this formula, so none was compared.", "In a crystal of molecules, the gap in r²SCAN+rVV10 was typically 35 to 45% narrower than by G₀W₀ in our tests."], "structure": {"cell": {"a": 6.996, "b": 10.44, "c": 10.989, "beta": 128.15}, "sites": [["C", "4e", 0.0853, 0.2414, 0.189], ["C", "4e", 0.1906, 0.0904, 0.3978], ["C", "4e", 0.2839, 0.1788, 0.9524], ["H", "4e", 0.0598, 0.1559, 0.1235], ["H", "4e", 0.0865, 0.7278, 0.8393], ["H", "4e", 0.1054, 0.1563, 0.9194], ["H", "4e", 0.1678, 0.1813, 0.6693], ["H", "4e", 0.2081, 0.0115, 0.3404], ["H", "4e", 0.315, 0.0814, 0.5234], ["H", "4e", 0.3537, 0.0984, 0.9274], ["H", "4e", 0.4123, 0.2062, 0.0735], ["H", "4e", 0.4438, 0.7387, 0.618], ["H", "4e", 0.4726, 0.1091, 0.3319], ["N", "4e", 0.2599, 0.2897, 0.8579], ["N", "4e", 0.5008, 0.1802, 0.4065], ["Cl", "4e", 0.1126, 0.5954, 0.1688], ["Cl", "4e", 0.3488, 0.5677, 0.6849]], "relaxed_in": "r²SCAN+rVV10", "before_relaxation": {"source": "a measured one from the Crystallography Open Database", "space_group": "P2_1/c", "cell": {"a": 7.091, "b": 10.591, "c": 11.291, "beta": 128.51}, "sites": [["C", "4e", 0.0822, 0.2398, 0.189], ["C", "4e", 0.1981, 0.0934, 0.3978], ["C", "4e", 0.2844, 0.1779, 0.9466], ["H", "4e", 0.0581, 0.1642, 0.1309], ["H", "4e", 0.0717, 0.7347, 0.836], ["H", "4e", 0.1274, 0.1585, 0.9205], ["H", "4e", 0.1443, 0.1916, 0.6637], ["H", "4e", 0.2152, 0.0196, 0.3513], ["H", "4e", 0.3127, 0.0827, 0.5091], ["H", "4e", 0.342, 0.1044, 0.9245], ["H", "4e", 0.3999, 0.1983, 0.0545], ["H", "4e", 0.457, 0.748, 0.622], ["H", "4e", 0.476, 0.1237, 0.338], ["N", "4e", 0.2596, 0.2885, 0.8549], ["N", "4e", 0.4994, 0.1833, 0.4013], ["Cl", "4e", 0.0987, 0.5981, 0.162], ["Cl", "4e", 0.3554, 0.5677, 0.6915]]}}, "values": {"formation_energy_eV_per_atom": -0.238, "energy_above_hull_meV_per_atom": 298, "cohesive_energy_eV_per_atom": 3.69, "band_gap_eV": 5.32, "gap_is_direct": false, "least_direct_gap_eV": 5.34, "density_g_per_cm3": 1.53, "volume_Å3_per_atom": 9.28, "magnetic_order": "none", "covalent_groups_of_non_metals_per_formula_unit": {"C3H10ClN2": 1}, "dimensions_of_bonding": 0, "is_polar": false, "nearest_neighbours_Å": {"H–N": 1.03, "C–H": 1.09, "N–N": 1.45, "C–Cl": 1.77, "H–Cl": 2.18}, "neighbours": {"C1 and C3": "3 H at 1.09 Å and 1 N at 1.49 to 1.50 Å", "C2": "2 H at 1.09 Å (112° apart), 1 N at 1.50 Å and 1 Cl at 1.77 Å (N–C–Cl 112°)", "H1, H2, H3, H4, H5, H6, H7 and H8": "1 C at 1.09 Å", "H9 and H10": "1 N at 1.03 Å, facing 1 Cl at 2.18 to 2.24 Å (N–H···Cl 165 to 176°)", "N1": "1 N at 1.45 Å and 3 C (1 at 1.49 and 2 at 1.50 Å)", "N2": "2 H at 1.03 Å (108° apart) and 1 N at 1.45 Å", "Cl1": "1 C at 1.77 Å", "Cl2": "2 H at 2.18 and 2.24 Å (148° apart)"}, "lowest_mixture_of_other_formulas": [{"formula": "NH4Cl", "space_group": "P-43m", "share_of_atoms": 0.706, "formation_energy_eV_per_atom": -0.706, "structure_is_from": "the Materials Project"}, {"formula": "CH4", "space_group": "I-43m", "share_of_atoms": 0.147, "formation_energy_eV_per_atom": -0.258, "structure_is_from": "the Materials Project"}, {"formula": "C", "share_of_atoms": 0.147}], "energy_above_that_mixture_meV_per_atom": 298}, "measured": ["Measured at 173 K: a = 7.091 Å, b = 10.591 Å, c = 11.291 Å and β = 128.51° (Inorganic Chemistry, 2001; COD 4320013). The relaxed volume is 4.9% smaller. In the measured cell, the relaxed fractional coordinates put every atom but H within 0.09 Å of its measured place, and every H within 0.20 Å. A measured place of H is often rough, above all where it was found with X-rays, which hardly see H and put it too near the atom that it is bonded to.", "Measured: volume 9.76 Å³/atom (173 K, diffraction)."], "notes_on_the_results": {"notes": ["DFT reaches this structure both by itself and after a learned potential has taken the relaxation's first steps. No distortion of lower symmetry was looked for, except any that an order of spins or orbitals brings, so the crystal may be unstable against one.", "The strongest bonds, judged by their lengths, form separate C₃H₁₀N₂Cl groups and single Cl atoms, and the shortest contact between those is H–Cl at 2.18 Å. Between atoms other than H it is N–Cl at 3.22 Å.", "No moments survive from a start with parallel spins.", "The band gap is indirect, from the zone-boundary point k = (0.5, 0, 0) to a point near k = (0.45, 0, −0.24). At their nearest, the two edges' k-points lie 0.21 Å⁻¹ apart. The least direct gap lies at the zone-boundary point k = (0.5, 0, 0). Here k is in the reciprocal axes of the conventional cell."]}, "run_times": {"relaxation_and_ground_state": ["The learned potential PET-MAD, first guess at the structure, which DFT may not use (68 atoms): 25 s on 4 vCPUs (Intel Xeon).", "r²SCAN+rVV10 single point, 2 runs (68 atoms, 16 k-points, spin-polarised): 7 to 14 s each on 16 vCPUs.", "r²SCAN+rVV10 relaxation, 4 runs (68 atoms): from 8 s to 22 s (both of those: 12 k-points, 7 steps) on 16 vCPUs, summing to 71 s.", "r²SCAN+rVV10 single point with band energies, 3 runs (68 atoms, 16 k-points): from 6 s (bands at 26 k-points) to 12 s (bands at 70 k-points) on 16 vCPUs, summing to 28 s.", "Together these used 34 vCPU-minutes."]}}